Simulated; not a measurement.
{"formula": "Sr2Ir4InGa3", "space_group": "P-4m2", "property": "Mössbauer parameters", "of": {"nucleus": "193Ir"}, "method": {"name": "r²SCAN", "program": "dft", "known_error": "These runs use's own PAW data, which differ from the ground state's."}, "notes": ["Spin–orbit coupling is left out, which can move the gradients at and beside Ir and In. In our tests it moved some heavy elements' by next to nothing, and Bi's in Bi₂Se₃ by over half."], "structure": {"cell": {"a": 4.345, "c": 10.475}, "sites": [["Sr", "2g", 0, 0.5, 0.2356], ["Ir", "1a", 0, 0, 0], ["Ir", "1b", 0.5, 0.5, 0], ["Ir", "2g", 0, 0.5, 0.6396], ["In", "1c", 0.5, 0.5, 0.5], ["Ga", "1d", 0, 0, 0.5], ["Ga", "2g", 0, 0.5, 0.881]], "relaxed_in": "r²SCAN", "starting_structure": "a calculated one from the Alexandria database"}, "values": {"sites": {"Ir1": {"isomer_shift_mm_per_s": -0.23, "quadrupole_splitting_mm_per_s": 3.62, "Vzz_1e21_V_per_m2": 23.5, "asymmetry": 0, "Vzz_axis": "along c"}, "Ir2": {"isomer_shift_mm_per_s": -0.22, "quadrupole_splitting_mm_per_s": 3.63, "Vzz_1e21_V_per_m2": 23.5, "asymmetry": 0, "Vzz_axis": "along c"}, "Ir3": {"isomer_shift_mm_per_s": 0.94, "quadrupole_splitting_mm_per_s": -2.01, "Vzz_1e21_V_per_m2": -12.8, "asymmetry": 0.29, "Vzz_axis": "along c (towards a neighbouring Ga)"}}, "mean_isomer_shift_mm_per_s": 0.36}, "ground_state": {"method": "r²SCAN", "program": "dft", "energy_above_hull_meV_per_atom": 57, "magnetic_order": "none"}, "notes_on_the_results": {"notes": ["The parameters are for atoms at rest. Velocities are for the γ ray of 73 keV. The splitting has the sign of eQVzz, for the ground level's tabulated quadrupole moment Q of +751 mb (Stone, IAEA, INDC(NDS)-0833, 2021). A site's number counts its element's sites in the structure's order.", "By Löwdin's projections in the DFT code, Ir1's d orbitals hold 8.16 electrons, and dxy + dx²−y² − (dxz + dyz)/2 − dz² is −0.21, with z along the axis of Vzz; Ir2's d orbitals hold 8.16 electrons, and dxy + dx²−y² − (dxz + dyz)/2 − dz² is −0.21, with z along the axis of Vzz; Ir3's d orbitals hold 8.26 electrons, and dxy + dx²−y² − (dxz + dyz)/2 − dz² is +0.06, with z along the axis of Vzz. These counts move charge from anions to cations, so they compare only between sites with like neighbours, and to about 0.03 electron. A positive imbalance makes Vzz more positive, but uneven p orbitals, which aren't counted, often outweigh it.", "The isomer shift is against Ir metal, from the density at the nucleus by a straight line that is fitted to the measured shifts of 7 sites. So few sites make the known error itself unsure, and five of them are complex ions, which we calculated in salts of our own choice."]}, "run_times": {"this_property": ["r²SCAN single point with electric field gradients (10 atoms, 1,960 k-points): 86 s on 4 vCPUs (Intel Xeon).", "r²SCAN single point with electric field gradients on a coarser k-mesh as a check (10 atoms, 968 k-points): 88 s on 4 vCPUs (Intel Xeon).", "r²SCAN single point (10 atoms, 432 k-points): 41 s on 4 vCPUs (AMD EPYC).", "Together these used 14 vCPU-minutes."]}}